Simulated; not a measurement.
{"formula": "YPuBr6", "space_group": "C2", "property": "one free layer's structure and bands, and the energy to peel it off the crystal", "method": {"name": "r²SCAN+rVV10, with HSE06 for the gap that is marked so", "program": "dft", "known_error": "Layers with moments or a Hubbard U are all but untested against measurement, and in our tests of r²SCAN+rVV10 on others its exfoliation energies lay within the wide scatter of measurements for three crystals and 35% under the one measurement for a fourth, the gaps of 11 monolayers were on average a fifth narrower than tunnelling spectra give on a substrate (which itself narrows them), and the ionisation energies of three dichalcogenides were within 0.15 eV of the usual values on a substrate, so that with the narrow gaps their affinities came out 0.4 to 0.6 eV too large, while wide-gap BN's ionisation energy was 1.5 eV too small. Those tests were all without HSE06."}, "notes": ["The gap is called direct or indirect in the zone of the layer's magnetic cell.", "Here k is in the reciprocal vectors of the layer's cell.", "The f electrons may fill other orbitals in each run in HSE06 or with spin–orbit coupling, which isn't checked, so those gaps are less sure.", "The layer's other figures leave out spin–orbit coupling.", "The free layer keeps the order of spins that it has within the crystal, and no other was tried.", "The crystal's spins or orbitals distort it. The bulk structure given here averages that out, but the layer keeps it, and its strain and contacts are counted from the distorted crystal.", "The shortest contact between the crystal's layers is Br–Br.", "The layer was relaxed with about 14 Å of vacuum between its images, keeping its symmetry, and wasn't tested for distortions or unstable vibrations. Its cell is converged to about 0.3% by its stress, with any steps made between relaxations in fixed cells.", "The space group and the ground state are the bulk crystal's, as are the sizes of the errors in the later notes, though their warnings about the method hold for the layer too.", "The remaining notes are on the crystal's structure and ground state.", "A partly filled 5f shell has several states in r²SCAN, and a calculation can end in one that is up to 0.1 eV per atom above the lowest, with another gap and another ranking of the magnetic orders.", "r²SCAN puts the filled 5f levels of plutonium too high and the empty ones too low, so the real gap may be much wider than r²SCAN's, as it was by 1.5 to 2 eV in our tests of three dioxides.", "With spin–orbit coupling a gap in r²SCAN+rVV10 is usually too narrow, so it needn't be nearer the real one than the gap without.", "r²SCAN+rVV10 can choose the wrong magnetic order, or give one to a crystal that really has none."], "caution": "Some of these results are doubtful; see the notes after them.", "values": {"exfoliation_energy_meV_per_Å2": 10.0, "exfoliation_energy_meV_per_atom": 56, "layer_band_gap_eV": 1.08, "layer_gap_is_direct": null, "layer_least_direct_gap_eV": 1.08, "layer_least_direct_gap_at": "k = (0.5, −0.5)", "layer_band_gap_hse06_eV": 3.51, "layer_band_gap_with_spin_orbit_eV": 0.94, "layer_ionisation_energy_eV": 6.08, "layer_electron_affinity_eV": 5.0, "layer_magnetic_order": "antiferromagnetic", "layer_thickness_between_outermost_nuclei_Å": 3.21, "layer_strain_when_freed_percent": {"least": 0.1, "greatest": 0.3}, "layer_spacing_in_the_crystal_Å": 6.3, "shortest_contact_between_layers_Å": 3.9}, "structure": {"free_layer": {"layer_group_in_its_standard_setting": "c211", "cell": {"a": 7.231, "b": 12.515, "gamma": 90.17}, "columns": ["element", "x", "y", "height_Å", "moment_within_its_sphere_μB"], "atoms": [["Y", 0.499, 0.4997, 0.003, 0.0], ["Y", 0.999, 0.9997, 0.003, 0.0], ["Pu", 0.4996, 0.8333, 0.004, 4.8], ["Pu", 0.9996, 0.3333, 0.004, -4.8], ["Br", 0.3136, 0.9916, -1.607, -0.02], ["Br", 0.8136, 0.4916, -1.607, 0.02], ["Br", 0.3512, 0.6623, -1.588, -0.02], ["Br", 0.8512, 0.1623, -1.588, 0.02], ["Br", 0.3298, 0.3426, -1.58, 0.02], ["Br", 0.8298, 0.8426, -1.58, -0.02], ["Br", 0.1797, 0.4934, 1.591, 0.02], ["Br", 0.6797, 0.9934, 1.591, -0.02], ["Br", 0.1694, 0.8452, 1.598, -0.02], ["Br", 0.6694, 0.3452, 1.598, 0.02], ["Br", 0.1461, 0.1614, 1.607, 0.01], ["Br", 0.6461, 0.6614, 1.607, -0.01]], "relaxed_in": "r²SCAN+rVV10"}, "bulk_crystal": {"cell": {"a": 7.199, "b": 12.517, "c": 6.746, "beta": 110.86}, "sites": [["Y", "2a", 0, 0, 0], ["Pu", "2a", 0, 0.3324, 0], ["Br", "4c", 0.2316, 0.1614, 0.2564], ["Br", "4c", 0.2396, 0.996, 0.753], ["Br", "4c", 0.2504, 0.3413, 0.7509]], "relaxed_in": "r²SCAN+rVV10", "starting_structure": "a calculated one from the Open Quantum Materials Database"}}, "ground_state": {"method": "r²SCAN+rVV10", "program": "dft", "energy_above_hull_meV_per_atom": 25, "magnetic_order": "antiferromagnetic", "kind_of_order_is_decided_in_this_method": false}, "notes_on_the_results": {"notes": ["The layer's gap comes out indirect, with its valence top at Γ and its conduction bottom at k = (0.5, −0.5), but by under 0.1 eV, too little for the method to settle.", "In HSE06, by the DFT code, at the same positions and without spin–orbit coupling, the layer's gap is 3.51 eV. The crystal's gap in HSE06 is 3.46 eV.", "In the DFT code's r²SCAN+rVV10, the layer's gap is 0.94 eV with spin–orbit coupling and 1.08 eV without. The run with the coupling was started with the spins along the layer's normal.", "The cell given is the layer's magnetic one, with 2 times the area of its chemical cell.", "The layer keeps about the crystal's gap, which suggests that its f electrons fill the same orbitals. If they don't, the exfoliation energy may be far off.", "The remaining notes are on the crystal's structure and ground state.", "The ground state's moments on plutonium are the spins alone, without the orbital moments that spin–orbit coupling brings. The real moments on plutonium, and their order, may be quite different, or they may vanish.", "The magnetic order is undecided, since the lowest states are too close to rank with confidence.", "In its magnetic order, a distortion shifts atoms by up to 0.01 Å, which is averaged out in the structure that is given."]}, "run_times": {"this_property": ["r²SCAN+rVV10 single point, 12 runs (16 atoms, spin-polarised): from 83 s to 7.7 min (both of those: 40 k-points) on 16 vCPUs, summing to 50 min.", "r²SCAN+rVV10 relaxation in a fixed cell, 5 runs (16 atoms, 8 k-points, spin-polarised, cell with vacuum): from 4.3 min (4 steps) to 17 min (5 steps) on 16 vCPUs, summing to 54 min.", "r²SCAN+rVV10 single point with band energies, 5 runs (16 atoms, spin-polarised, cell with vacuum): from 4.6 min (4 k-points, bands at 12 k-points) to 8.6 min (8 k-points, bands at 43 k-points) on 16 vCPUs (Intel Xeon), summing to 31 min.", "HSE06 single point with band energies, 4 runs (16 atoms, spin-polarised): from 16 min to 26 min (both of those: 18 k-points, bands at 3 k-points) on 32 vCPUs (Intel Xeon), summing to 77 min.", "PBEsol+U single point, 4 runs (16 atoms, spin-polarised): from 17 s (4 k-points) to 3.6 min (2 k-points, cell with vacuum) on 4 vCPUs (Intel Xeon), summing to 7.1 min.", "PBEsol+U search for the lowest filling of the orbitals, 2 runs (16 atoms, spin-polarised, light settings): 1.9 min (2 k-points, cell with vacuum) and 2.2 min (4 k-points) on 4 vCPUs (Intel Xeon).", "r²SCAN+rVV10+SOC single point with band energies, 2 runs (16 atoms, 4 k-points, cell with vacuum): 14 min (bands at 12 k-points) and 21 min (with a search for the band edges over many further k-points) on 16 vCPUs (Intel Xeon).", "Together these used 87 vCPU-hours."]}}